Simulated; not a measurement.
{"formula": "LiZnPO4", "space_group": "Cc", "property": "the electronic and static permittivities, Born charges and optical vibrations at Γ", "method": {"name": "the dielectric response, starting from the crystal as relaxed in BLYP", "program": "our DFT code", "run_in": "BLYP", "as_run": ["Our DFT code calculated the response to a field and the vibrations at Γ by perturbation theory in BLYP, for the relaxed crystal."], "by_quantity": ["birefringence: BLYP, of the electrons alone, at long wavelengths; in size", "refractive index: BLYP, of the electrons alone, at long wavelengths"], "in_general": "Perturbation theory gives the electronic permittivity and, except in most magnets, the Born charges. Where it can't take the ground state's functional, another stands in. Harmonic vibrations give the ions' part. Against measurements, r²SCAN's electronic permittivity was typically 5% off (HSE06's 2%), at worst 31% high or 66% low, and the top frequency 3%. Across 120 crystals, r²SCAN's static permittivity was typically 4% off below 20, and 21% above. Our DFT code gives the electrons' response and force constants. A repeat uses VASP. Our own scripts take slopes where runs give only forces or Berry phases, impose symmetry and sum rules, find the modes, and apply Gonze and Lee's formulas."}, "notes": ["Our DFT code calculated the response to a field and the vibrations at Γ by perturbation theory in BLYP, for the relaxed crystal."], "structure": {"cell": {"a": 17.635, "b": 9.955, "c": 17.511, "beta": 111.06}, "sites": [["Li", "4a", 0, 0.0269, 0], ["Li", "4a", 0.0279, 0.444, 0.4985], ["Li", "4a", 0.0333, 0.3164, 0.7479], ["Li", "4a", 0.0648, 0.2152, 0.2498], ["Li", "4a", 0.246, 0.2796, 0.9978], ["Li", "4a", 0.2809, 0.1975, 0.4991], ["Li", "4a", 0.2838, 0.0667, 0.7485], ["Li", "4a", 0.3143, 0.4643, 0.2495], ["Zn", "4a", 0.1226, 0.2173, 0.6234], ["Zn", "4a", 0.1543, 0.3124, 0.1239], ["Zn", "4a", 0.1599, 0.4423, 0.3737], ["Zn", "4a", 0.1847, 0.0288, 0.8729], ["Zn", "4a", 0.3732, 0.0315, 0.1231], ["Zn", "4a", 0.4035, 0.4351, 0.6242], ["Zn", "4a", 0.4074, 0.3046, 0.8736], ["Zn", "4a", 0.438, 0.2191, 0.3743], ["P", "4a", 0.191, 0.0272, 0.0611], ["P", "4a", 0.2171, 0.4433, 0.5623], ["P", "4a", 0.2187, 0.3057, 0.8107], ["P", "4a", 0.2477, 0.2203, 0.3121], ["P", "4a", 0.4388, 0.2784, 0.061], ["P", "4a", 0.4689, 0.1942, 0.5628], ["P", "4a", 0.4709, 0.0563, 0.8106], ["P", "4a", 0.4956, 0.4719, 0.3123], ["O", "4a", 0.0077, 0.1828, 0.8241], ["O", "4a", 0.0165, 0.2551, 0.637], ["O", "4a", 0.044, 0.3983, 0.077], ["O", "4a", 0.0491, 0.3586, 0.3251], ["O", "4a", 0.073, 0.0331, 0.3024], ["O", "4a", 0.1146, 0.0368, 0.5712], ["O", "4a", 0.1399, 0.3566, 0.5498], ["O", "4a", 0.1458, 0.4033, 0.7954], ["O", "4a", 0.1705, 0.2547, 0.2361], ["O", "4a", 0.1772, 0.1817, 0.0482], ["O", "4a", 0.2001, 0.469, 0.9838], ["O", "4a", 0.2087, 0.0338, 0.4871], ["O", "4a", 0.2029, 0.2103, 0.7359], ["O", "4a", 0.2289, 0.2151, 0.8868], ["O", "4a", 0.2348, 0.4599, 0.1368], ["O", "4a", 0.2339, 0.2827, 0.3881], ["O", "4a", 0.2575, 0.0652, 0.3241], ["O", "4a", 0.2677, -0.0029, 0.1389], ["O", "4a", 0.2925, 0.3516, 0.5766], ["O", "4a", 0.2976, 0.3893, 0.826], ["O", "4a", 0.3252, 0.2787, 0.3015], ["O", "4a", 0.363, 0.2145, 0.0722], ["O", "4a", 0.3913, 0.1075, 0.5487], ["O", "4a", 0.3969, 0.1517, 0.7957], ["O", "4a", 0.4188, 0.4957, 0.7355], ["O", "4a", 0.4269, 0.4335, 0.0496], ["O", "4a", 0.4529, 0.2206, 0.9842], ["O", "4a", 0.4542, 0.0392, 0.2357], ["O", "4a", 0.455, 0.2857, 0.4865], ["O", "4a", 0.484, 0.0332, 0.3878], ["O", "4a", 0.4793, 0.4665, 0.8871], ["O", "4a", 0.485, 0.2886, 0.6383]], "relaxed_in": "BLYP", "starting_structure": "a measured one from the Crystallography Open Database"}, "values": {"electronic_permittivity": 2.64, "static_permittivity": 6.1, "refractive_index": 1.624, "birefringence": 0.011, "lowest_optical_vibration_at_Γ_in_cm⁻¹": 51, "highest_vibration_at_Γ_without_the_longitudinal_shift_in_cm⁻¹": 1062, "highest_vibration_at_Γ_with_the_longitudinal_shift_in_cm⁻¹": 1073}, "notes_on_the_results": {"notes": ["Electronic permittivity ε∞, with the ions held: 2.64 along b, and from 2.62 to 2.66 in the plane of a and c, with a mean of 2.64. Well below the gap and above the vibrations, the mean gives a refractive index of 1.624, and the birefringence is 0.011.", "Born charges in e, as means over directions, with their range over an element's sites: Li +1.08 to +1.09, Zn +2.14 to +2.16, P +3.29 to +3.32, O −1.66 to −1.60.", "Static permittivity, with the ions free and the cell held: 6.12 along b, and from 5.78 to 6.31 in the plane of a and c, with a mean of 6.07. Of the 3.43 that the ions add to the mean, 0.20 comes from the vibration at 193 cm⁻¹ (kinetic energy 54% O and 36% Zn). The lowest vibration that adds 0.1 or more is at 161 cm⁻¹ (64% O and 25% Zn), and adds 0.15. The polar vibrations' mean frequency, weighted by what each adds and taken over inverse squares, is 258 cm⁻¹. That leaves out those under 125 cm⁻¹, which together add only 0.10.", "Optical vibrations at Γ, without the longitudinal shift, run from 51 to 1062 cm⁻¹, and number 333. The lowest one's kinetic energy is 44% Zn, 35% O and 18% P, and the highest one's 56% O and 43% P. With the field that a long polar wave brings, the highest frequency in any direction is 1073 cm⁻¹."]}, "run_times": {"this_calculation": ["Our DFT code, BLYP DFPT Γ-point phonons, permittivity and Born charges with their ground state (112 atoms, 9 k-points, further k-points of its own for the field's response): 28 min on 16 vCPUs (AMD EPYC)."]}}